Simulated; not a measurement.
{"formula": "Pb2CdO2I2", "space_group": "C2/m", "property": "one free layer's structure and bands, and the energy to peel it off the crystal", "method": {"name": "r²SCAN+rVV10, with HSE06 for the gap that is marked so", "program": "dft", "known_error": "In our tests its exfoliation energies lay within the wide scatter of measurements for three crystals and 35% under the one measurement for a fourth, the gaps of 11 monolayers were on average a fifth narrower than tunnelling spectra give on a substrate (which itself narrows them), and the ionisation energies of three dichalcogenides were within 0.15 eV of the usual values on a substrate, so that with the narrow gaps their affinities came out 0.4 to 0.6 eV too large, while wide-gap BN's ionisation energy was 1.5 eV too small. Those tests were all without HSE06."}, "notes": ["Here k is in the reciprocal vectors of the layer's cell.", "The layer's other figures leave out spin–orbit coupling.", "The layer was relaxed with about 14 Å of vacuum between its images, keeping its symmetry, and wasn't tested for distortions or unstable vibrations. Its cell is converged to about 0.3% by its stress, with any steps made between relaxations in fixed cells.", "The space group and the ground state are the bulk crystal's, as are the sizes of the errors in the later notes, though their warnings about the method hold for the layer too.", "The remaining notes are on the crystal's structure and ground state.", "The gap in r²SCAN+rVV10 is typically 20 to 30% too narrow, by our tests.", "With spin–orbit coupling a gap in r²SCAN+rVV10 is usually too narrow, so it needn't be nearer the real one than the gap without."], "caution": "Some of these results are doubtful; see the notes after them.", "values": {"exfoliation_energy_meV_per_Å2": 22.0, "exfoliation_energy_meV_per_atom": 79, "layer_band_gap_eV": 2.96, "layer_gap_is_direct": true, "layer_valence_top_at": "k = (0, 0.5)", "layer_conduction_bottom_at": "k = (0, 0.5)", "layer_band_gap_hse06_eV": 3.45, "layer_band_gap_with_spin_orbit_eV": 2.59, "layer_ionisation_energy_eV": 5.89, "layer_electron_affinity_eV": 2.93, "layer_magnetic_order": "none", "layer_thickness_between_outermost_nuclei_Å": 4.5, "layer_strain_when_freed_percent": {"least": -0.4, "greatest": -0.1}, "layer_spacing_in_the_crystal_Å": 7.06, "shortest_contact_between_layers_Å": 3.91}, "structure": {"free_layer": {"layer_group_in_its_standard_setting": "c2/m11", "cell": {"a": 4.004, "b": 6.573, "gamma": 107.73}, "columns": ["element", "x", "y", "height_Å"], "atoms": [["Pb", 0.2323, 0.4646, -1.493], ["Pb", 0.7677, 0.5354, 1.493], ["Cd", 0.5, 0.0, 0.0], ["O", 0.6717, 0.3434, -0.425], ["O", 0.3283, 0.6566, 0.425], ["I", 0.9583, 0.9166, -2.248], ["I", 0.0417, 0.0834, 2.248]], "relaxed_in": "r²SCAN+rVV10"}, "bulk_crystal": {"cell": {"a": 12.535, "b": 4.02, "c": 8.35, "beta": 122.32}, "sites": [["Pb", "4i", 0.1941, 0, 0.7881], ["Cd", "2a", 0, 0, 0], ["O", "4i", 0.1915, 0, 0.0605], ["I", "4i", 0.4289, 0, 0.6808]], "relaxed_in": "r²SCAN+rVV10", "starting_structure": "a calculated one, made by putting other elements into a structure from the Materials Project or the Crystallography Open Database and relaxing it with the learned potential PET-OMat"}}, "ground_state": {"method": "r²SCAN+rVV10", "program": "dft", "energy_above_hull_meV_per_atom": 0, "magnetic_order": "none"}, "notes_on_the_results": {"notes": ["Where the edges lie is less sure than the gap, since other valleys may come close.", "In HSE06, by the DFT code, at the same positions and without spin–orbit coupling, the layer's gap is 3.45 eV, direct or nearly so. The crystal's gap in HSE06 is 3.03 eV.", "In the DFT code's r²SCAN+rVV10, the layer's gap is 2.59 eV with spin–orbit coupling and 2.96 eV without.", "The shortest contact between the crystal's layers is Pb–I, which may be partly a chemical bond, unlike those in the van der Waals crystals of our tests."]}, "run_times": {"this_property": ["r²SCAN+rVV10 single point, 10 runs (7 atoms): from 7 s (36 k-points, cell with vacuum) to 50 s (144 k-points) on 4 vCPUs, summing to 2.3 min.", "r²SCAN+rVV10 relaxation in a fixed cell, 4 runs (7 atoms, 36 k-points, cell with vacuum): from 10 s to 24 s (both of those: 5 steps) on 4 vCPUs, summing to 65 s.", "r²SCAN+rVV10 single point, 2 runs (7 atoms, cell with vacuum): 13 s (15 k-points) and 14 s (36 k-points) on 4 vCPUs.", "r²SCAN+rVV10 single point with band energies, 2 runs (7 atoms, bands at 47 k-points, cell with vacuum): 9 s (36 k-points) and 18 s (24 k-points) on 16 vCPUs.", "r²SCAN+rVV10 single point with band energies, 2 runs (7 atoms, bands at 12 k-points, cell with vacuum): 17 s (24 k-points) and 20 s (36 k-points) on 4 vCPUs.", "HSE06 single point with band energies, 2 runs (7 atoms): 21 s (20 k-points, bands at 4 k-points) and 34 s (72 k-points, bands at 3 k-points) on 16 vCPUs.", "r²SCAN+rVV10+SOC single point with band energies, 2 runs (7 atoms, 15 k-points, cell with vacuum): 12 s (with a search for the band edges over many further k-points) and 16 s (bands at 11 k-points) on 16 vCPUs (AMD EPYC).", "Together these used 47 vCPU-minutes."]}}